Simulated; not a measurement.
{"formula": "RhSn2", "space_group": "I4/mcm", "property": "surface energy and work function", "of": {"face": "(1 0 1)", "termination": "Sn, with Rh at 0.37 Å beneath it as cut"}, "method": {"name": "r²SCAN on a slab", "program": "dft", "known_error": "In our r²SCAN tests, work functions were 0.2 eV too low on average and up to 0.7 (37 faces of 16 crystals), and five elements' mean surface energies within 21% of measurement; compounds' are untested."}, "notes": ["The surface stress is rough: in our test on one face of a metal, it went from 0.8 to 1.9 N/m with the mesh and the thickness.", "The cut breaks 32.5 Sn–Sn (2.95 to 3.54 Å), 14.5 Rh–Sn (2.80 Å) and 3.6 Rh–Rh (2.85 Å) bonds per nm², for the two new faces together.", "The slab is bare and stoichiometric. A learned potential (PET-OMat) chose its cut and starting positions, from which r²SCAN relaxed it. A reconstruction may have been missed, and no other thickness was tried.", "The values leave out spin–orbit coupling.", "The remaining notes are on the crystal's structure and ground state.", "A real form can lie above another if it is made at high pressure or temperature. DFT can also misrank two forms, as r²SCAN puts rutile above anatase, and hcp Co above bcc."], "structure": {"cell": {"a": 6.435, "c": 5.71}, "sites": [["Rh", "4a", 0, 0, 0.25], ["Sn", "8h", 0.1623, 0.6623, 0]], "relaxed_in": "r²SCAN", "starting_structure": "a measured one from the Crystallography Open Database", "slab": {"atoms": 24, "thickness_A": 17.1, "surface_cell": {"a": 5.37, "b": 5.37, "gamma": 106.4}}}, "values": {"surface_energy_J_per_m2": 0.83, "work_function_eV": 4.43, "tensile_surface_stress_averaged_over_directions_N_per_m": 1.7, "outer_atoms_move_out_from_slab_middle_A": {"Sn": -0.05}}, "ground_state": {"method": "r²SCAN", "program": "dft", "energy_above_hull_meV_per_atom": 51, "magnetic_order": "none"}, "notes_on_the_results": {"notes": ["The remaining notes are on the crystal's structure and ground state.", "The crystal lies 51 meV per atom above another structure of this formula, one built by analogy with a form of IrSn₂, in space group Fm-3m."]}, "run_times": {"this_property": ["The learned potential PET-OMat, first guess at the structure, which DFT may not use (6 atoms): 9 s on 4 vCPUs (AMD EPYC).", "The learned potential PET-OMat, screening and relaxations of candidate slabs, 3 runs (at most 112 atoms): from 32 s (1 face) to 2.5 min (13 faces) on 16 vCPUs (AMD EPYC), summing to 3.9 min.", "r²SCAN relaxation in a fixed cell, 4 runs (cell with vacuum): from 22 s (18 atoms, 49 k-points, 5 steps) to 66 s (36 atoms, 28 k-points, 6 steps) on 16 vCPUs (AMD EPYC), summing to 2.8 min.", "r²SCAN single point, 5 runs: from 25 s (18 atoms, 121 k-points, cell with vacuum) to 68 s (36 atoms, 66 k-points, cell with vacuum) on 16 vCPUs (AMD EPYC), summing to 4.0 min.", "r²SCAN single point, 3 runs (6 atoms): from 35 s (1,815 k-points) to 65 s (1,890 k-points) on 4 vCPUs (AMD EPYC), summing to 2.3 min.", "Together these used 3.0 vCPU-hours.", "These runs were for 4 cuts of its faces together."]}}